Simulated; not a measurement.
{"formula": "CrMnRh4Ga2", "space_group": "P4/mmm", "property": "relaxed structure and formation energy", "method": {"name": "r²SCAN", "program": "dft", "known_error": "On magnetic metals in our tests, it missed measured formation enthalpies by 0.08 eV per atom and volumes by 2% on average."}, "notes": ["A learned potential took the relaxation's first steps, and DFT finished it. No distortion of lower symmetry was looked for, except any that an order of spins or orbitals brings, so the crystal may be unstable against one.", "The hull is built from a list of measured and predicted phases of these elements, in the same method. Most of those were relaxed by a learned potential and then loosely by DFT, which in a few left the potential's cell as it was.", "In our tests the cohesive energies of 22 transition metals missed by 0.4 eV per atom on average, and a compound carries its elements' errors in proportion.", "The states at the Fermi level are averaged over about 0.1 eV.", "A label such as Ga1 counts that element's sites, in the structure's order.", "Our list of phases has no other structure of this formula, so none was compared.", "r²SCAN puts the magnetic metals Cr, Fe and Co too low in energy beside many of their compounds, so one that has been made can seem unstable, most of all where that element is among its competing phases. In our tests, the formation energies of CoSb, Co₂P, Zr₂Co, HfCo₂, FeGe, FeSi and Cr₃Si lay about 0.1 to 0.2 eV per atom above measured ones, but those of Pt's alloys with Cr or Fe (CrPt₃, FePt, FePt₃ and Fe₃Pt) lay about as far below.", "r²SCAN can give a metal moments that are too large, or that the real one lacks, and can choose the wrong order."], "caution": "Some of these results are doubtful; see the notes after them.", "values": {"formation_energy_eV_per_atom": -0.596, "energy_above_hull_meV_per_atom": 0, "cohesive_energy_eV_per_atom": 4.87, "band_gap_eV": 0.0, "states_at_fermi_level_per_eV_per_atom": 0.38, "unenhanced_sommerfeld_coefficient_mJ_per_K2_per_mol_of_atoms": 0.9, "density_g_per_cm3": 10.02, "volume_Å3_per_atom": 13.63, "magnetic_order": "antiferromagnetic", "kind_of_order_is_decided_in_this_method": true, "net_moment_μB_per_formula_unit": 0.0, "dimensions_of_bonding": 3, "is_polar": false, "nearest_neighbours_Å": {"Cr–Rh": 2.59, "Rh–Ga": 2.59, "Mn–Rh": 2.62}, "neighbours": {"Cr": "8 Rh at 2.59 Å and 6 Ga (4 at 3.00 and 2 at 3.03 Å)", "Mn": "8 Rh at 2.62 Å and 6 Ga (4 at 3.00 and 2 at 3.03 Å)", "Rh": "2 Cr at 2.59 Å, 4 Ga (2 at 2.59 and 2 at 2.62 Å), 2 Mn at 2.62 Å and 6 Rh (1 at 2.98, 4 at 3.00 and 1 at 3.07 Å)", "Ga1": "8 Rh at 2.62 Å, 4 Mn at 3.00 Å and 2 Cr at 3.03 Å", "Ga2": "8 Rh at 2.59 Å, 4 Cr at 3.00 Å and 2 Mn at 3.03 Å"}, "lowest_mixture_of_other_formulas": [{"formula": "CrMn4Rh10Ga5", "space_group": "R-3m", "share_of_atoms": 0.625, "formation_energy_eV_per_atom": -0.658, "structure_is_by_analogy": true}, {"formula": "Rh2CrGa", "space_group": "Fm-3m", "share_of_atoms": 0.375, "formation_energy_eV_per_atom": -0.492, "structure_is_from": "the Materials Project"}], "energy_above_that_mixture_meV_per_atom": 0}, "structure": {"cell": {"a": 4.245, "c": 6.051}, "sites": [["Cr", "1a", 0, 0, 0], ["Mn", "1d", 0.5, 0.5, 0.5], ["Rh", "4i", 0, 0.5, 0.2463], ["Ga", "1b", 0, 0, 0.5], ["Ga", "1c", 0.5, 0.5, 0]], "relaxed_in": "r²SCAN", "before_relaxation": {"source": "a calculated one from the Open Quantum Materials Database", "space_group": "P4/mmm", "cell": {"a": 4.273, "c": 6.078}, "sites": [["Cr", "1a", 0, 0, 0], ["Mn", "1d", 0.5, 0.5, 0.5], ["Rh", "4i", 0, 0.5, 0.2471], ["Ga", "1b", 0, 0, 0.5], ["Ga", "1c", 0.5, 0.5, 0]]}}, "notes_on_the_results": {"notes": ["The formation energy is relative to antiferromagnetic bcc Cr, antiferromagnetic δ-Mn (lower in r²SCAN than its usual form), fcc Rh and α-Ga.", "In its magnetic order, a distortion shifts atoms by up to 0.02 Å, which is averaged out in the structure that is given."]}, "run_times": {"relaxation_and_ground_state": ["The learned potential PET-OMat, first guess at the structure, which DFT may not use (8 atoms): 14 s on 4 vCPUs (AMD EPYC).", "r²SCAN single point, 11 runs (spin-polarised): from 11 s (8 atoms, 96 k-points) to 71 s (16 atoms, 196 k-points, light settings) on 4 vCPUs (AMD EPYC), summing to 6.9 min.", "r²SCAN single point, 9 runs (spin-polarised): from 29 s (16 atoms, 200 k-points, light settings) to 2.5 min (32 atoms, 128 k-points, light settings) on 16 vCPUs, summing to 9.8 min.", "r²SCAN relaxation, 4 runs (spin-polarised): from 67 s (8 atoms, 360 k-points, 5 steps) to 2.5 min (32 atoms, 100 k-points, 5 steps) on 16 vCPUs (Intel Xeon), summing to 6.5 min.", "r²SCAN single point with band energies (32 atoms, 216 k-points, bands at 78 k-points, spin-polarised): 3.7 min on 16 vCPUs (Intel Xeon).", "Together these used 5.8 vCPU-hours."]}}